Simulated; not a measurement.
{"title": "In in place of Si, by its depth in Si(001)-2×1", "sort": "surface segregation", "process": "epitaxy on Si from the vapour, or its doping, pretreatment or contamination", "equation": "In (deep) + Si (shallow) → In (shallow) + Si (deep)", "surface": "Si(001)-2×1: rows of dimers, eight to a cell. It is clean.", "series": [{"series": "surface segregation, as the dopant changes (crystal: Si; face: (001)-2×1; cover: none)", "what_changes": "the dopant", "here": "In"}, {"series": "surface segregation, as the crystal changes (dopant: In; face: (001)-2×1; cover: none)", "what_changes": "the crystal", "here": "Si"}, {"series": "surface segregation, as the face changes (dopant: In; crystal: Si; cover: none)", "what_changes": "the face", "here": "(001)-2×1"}, {"series": "surface segregation, as the cover changes (dopant: In; crystal: Si; face: (001)-2×1)", "what_changes": "the cover", "here": "none"}, {"series": "surface segregation, as the strain changes (dopant: In; crystal: Si; face: (001)-2×1; cover: none)", "what_changes": "the strain", "here": "none"}, {"series": "surface segregation, as the top layers change (dopant: In; crystal: Si; face: (001)-2×1; cover: none)", "what_changes": "the top layers", "here": "the crystal's own"}], "method": {"slab": "The slab has 14 atomic layers, and was built at the bulk's r²SCAN+rVV10 lattice constants. Its lowest two layers are held, as is the underside's ending of H. The top's reconstruction and cover were chosen, and weren't tested against others. The dopant was relaxed from the lattice's sites. No other form, such as an interstitial, was searched for. For this record DFT relaxed all but the 64 held atoms of the slab's 256 (InSi₂₂₃H₃₂), in a periodic cell of 15.37 by 15.37 Å at 90° (2.36 nm²) that is 32.5 Å high.", "dft": "Plane-wave PAW DFT in our DFT code, with a cutoff of 510 eV (around which the plane waves fade out), the single k-point (0.25, 0.25), Gaussian smearing of 0.02 eV and a dipole correction. Structures were converged on r²SCAN+rVV10's own forces, to 0.03 eV/Å unless a doubt says otherwise, by our optimiser, in which a learned potential only chooses the next point. Each energy is then a single point with a search for lower electronic states, magnetic ones included. The values in HSE06-D3(BJ), rev-vdW-DF2 and RPBE are such single points on r²SCAN+rVV10's structures, and not those methods' own minima or saddles. RPBE has no dispersion term, so can put a state that dispersion binds, as it does a large adsorbed molecule, far too high.", "search": "Each slab was relaxed by DFT from the built lattice, with no search for rebuilt forms, so a lower form may exist.", "warnings": "The optimiser's points go through the program's interface for dynamics, which can warn of a trajectory's energy whenever the search jumps to an unrelated structure. A real change of electronic state at a given structure shows against its single point, and is then listed as a doubt."}, "known_errors": ["This sort of step missed our check against measurements. Against 6 measured segregation enthalpies on Si(001) and Ge(001), r²SCAN+rVV10 was off by 0.29 eV on average (53% of their mean size), and too low in 4. On the same structures the error was 0.30 eV (53%) in HSE06-D3(BJ), 0.26 eV (47%) in rev-vdW-DF2, 0.28 eV (51%) in RPBE. Of 9 differences over 0.3 eV between those cases, r²SCAN+rVV10 had the right sign in 8, and was off by 0.39 eV (72%) on average. The references are all one laboratory's, from growth that may not have reached equilibrium, and no compound was checked.", "On our structures, mostly of non-metals, VASP's single points repeated 133 of r²SCAN+rVV10's barriers to 0.008 eV on average (1% of their mean size), and 159 reaction energies to 0.012 eV (1%). A finer k-mesh moved such values by under 0.01 eV on average (under 1%), and by 0.17 eV at most.", "Segregation energies can depend more on the k-mesh than that average, where the dopant gives a carrier. A dopant can also give its carrier to the surface's own states, and its energy then needn't have levelled off by the deep reference's layer.", "Energies are electronic ones, extrapolated to no smearing, with no zero-point, thermal or entropy terms and no spin–orbit coupling. They hold for this slab and coverage, and the slab's size wasn't varied for this case."], "doubts": ["Some of these results are doubtful; see the notes after them."], "values": [{"quantity": "segregation energy to the top atomic layer", "definition": "The neutral slab's energy with the In atom there, less that with it in the ninth atomic layer, so it's negative where the shallower site is favoured. There is one In atom to 236 Å² of the face, so neither state is the dilute bulk's. A state whose carrier was spread out was also relaxed from the structure and moments of one in which it's trapped.", "eV": {"r²SCAN+rVV10": -1.74, "HSE06-D3(BJ)": -1.8, "rev-vdW-DF2": -1.55, "RPBE": -1.61}, "agreement": "The slab's 3 methods with dispersion agree on the sign, and span 0.25 eV, or 14% of r²SCAN+rVV10's value. RPBE, without dispersion, has the same sign as r²SCAN+rVV10."}, {"quantity": "segregation energy to the second atomic layer", "definition": "As for the value before, at this site.", "eV": {"r²SCAN+rVV10": -1.02, "HSE06-D3(BJ)": -1.05, "rev-vdW-DF2": -0.9, "RPBE": -0.94}, "agreement": "The slab's 3 methods with dispersion agree on the sign, and span 0.15 eV, or 15% of r²SCAN+rVV10's value. RPBE, without dispersion, has the same sign as r²SCAN+rVV10."}, {"quantity": "segregation energy to the third atomic layer (between the dimer rows)", "definition": "As for the value before, at this site.", "eV": {"r²SCAN+rVV10": -0.62, "HSE06-D3(BJ)": -0.71, "rev-vdW-DF2": -0.5, "RPBE": -0.49}, "agreement": "The slab's 3 methods with dispersion agree on the sign, and span 0.21 eV, or 34% of r²SCAN+rVV10's value. RPBE, without dispersion, has the same sign as r²SCAN+rVV10."}, {"quantity": "segregation energy to the third atomic layer (under a dimer row)", "definition": "As for the value before, at this site.", "eV": {"r²SCAN+rVV10": -1.04, "HSE06-D3(BJ)": -0.97, "rev-vdW-DF2": -0.87, "RPBE": -0.86}, "agreement": "The slab's 3 methods with dispersion agree on the sign, and span 0.17 eV, or 16% of r²SCAN+rVV10's value. RPBE, without dispersion, has the same sign as r²SCAN+rVV10."}, {"quantity": "segregation energy to the fourth atomic layer (between the dimer rows)", "definition": "As for the value before, at this site.", "eV": {"r²SCAN+rVV10": -0.44, "HSE06-D3(BJ)": -0.54, "rev-vdW-DF2": -0.32, "RPBE": -0.31}, "agreement": "The slab's 3 methods with dispersion agree on the sign, and span 0.22 eV, or 50% of r²SCAN+rVV10's value. RPBE, without dispersion, has the same sign as r²SCAN+rVV10."}, {"quantity": "segregation energy to the fourth atomic layer (under a dimer row)", "definition": "As for the value before, at this site.", "eV": {"r²SCAN+rVV10": -0.94, "HSE06-D3(BJ)": -0.71, "rev-vdW-DF2": -0.69, "RPBE": -0.77}, "agreement": "The slab's 3 methods with dispersion agree on the sign, and span 0.25 eV, or 27% of r²SCAN+rVV10's value. RPBE, without dispersion, has the same sign as r²SCAN+rVV10."}, {"quantity": "segregation energy to the sixth atomic layer", "definition": "As for the value before, at this site.", "eV": {"r²SCAN+rVV10": -0.11, "HSE06-D3(BJ)": -0.13, "rev-vdW-DF2": -0.08, "RPBE": -0.07}, "agreement": "The slab's 3 methods with dispersion agree on the sign, and span 0.05 eV, or 45% of r²SCAN+rVV10's value. RPBE, without dispersion, has the same sign as r²SCAN+rVV10."}], "notes": ["HSE06-D3(BJ)'s values are less sure, since the program warned of the state “In in the top atomic layer”, the state “In in the second atomic layer”, the state “In in the third atomic layer (between the dimer rows)”, the state “In in the third atomic layer (under a dimer row)”, the state “In in the fourth atomic layer (between the dimer rows)”, the state “In in the fourth atomic layer (under a dimer row)”, the state “In in the sixth atomic layer” and the state “In in the ninth atomic layer” (dispersion reference change, gap may close)."], "states": {"about": "All of these are r²SCAN+rVV10's, unless a key names another method. An atom's number is its place in the cell, and a bonded neighbour is any atom within about 1.3 times the sum of the covalent radii, which at a saddle can be a mere contact. Bader's charges are left out where their basins were doubtful, and on a slab with covalent bonds between like atoms, where their signs can mislead. Löwdin's are on another scale, and are too positive by the electrons that their orbitals miss, as their mean shows. Atoms' moments are Hirshfeld's. A slab's gap and edges are those of the whole thin slab at its k-points, surface states and underside included, so they aren't the material's own. Those points omit Γ, so they can overstate even the slab's gap, and serve only to compare states. The dipole is the whole cell's, and is positive where its positive end is on top.", "each": [{"state": "In in the top atomic layer", "formula": "InSi₂₂₃H₃₂", "forms_relaxed_by_dft": 2, "bonded_neighbours_Å": {"In11": "Si23 2.56, Si27 2.56, Si12 2.57"}, "loewdin_charges_e": {"In11": 0.26, "mean of all atoms": 0.04}, "moments_muB": {"cell": 1.0, "Si12": 0.58}, "gap_eV": {"r²SCAN+rVV10": 0.54, "HSE06-D3(BJ)": 0.91}, "band_edges_from_the_vacuum_eV": {"r²SCAN+rVV10": {"highest_filled": -5.14, "lowest_empty": -4.61}, "HSE06-D3(BJ)": {"highest_filled": -5.3, "lowest_empty": -4.39}}, "dipole_e_Å": -0.17, "positions_Å": "In11 8.70 7.69 24.50; Si12 11.26 7.69 24.59; Si23 7.72 5.65 23.29; Si27 7.71 9.72 23.29"}, {"state": "In in the second atomic layer", "formula": "InSi₂₂₃H₃₂", "forms_relaxed_by_dft": 2, "bonded_neighbours_Å": {"In23": "Si11 2.51, Si7 2.54, Si38 2.58, Si39 3.05"}, "loewdin_charges_e": {"In23": 0.13, "mean of all atoms": 0.04}, "moments_muB": {"cell": 1.0, "Si12": 0.5}, "gap_eV": {"r²SCAN+rVV10": 0.56, "HSE06-D3(BJ)": 0.91}, "band_edges_from_the_vacuum_eV": {"r²SCAN+rVV10": {"highest_filled": -5.23, "lowest_empty": -4.67}, "HSE06-D3(BJ)": {"highest_filled": -5.39, "lowest_empty": -4.48}}, "dipole_e_Å": -0.25, "positions_Å": "Si7 8.48 3.29 25.09; Si11 8.59 7.43 23.94; In23 7.38 5.24 23.89; Si38 5.63 5.69 22.04; Si39 9.63 6.04 22.00"}, {"state": "In in the third atomic layer (between the dimer rows)", "formula": "InSi₂₂₃H₃₂", "forms_relaxed_by_dft": 2, "bonded_neighbours_Å": {"In38": "Si22 2.53, Si23 2.54, Si54 2.55, Si58 2.55"}, "loewdin_charges_e": {"In38": -0.05, "mean of all atoms": 0.04}, "moments_muB": {"cell": 1.0, "Si7": 0.45}, "gap_eV": {"r²SCAN+rVV10": 0.28, "HSE06-D3(BJ)": 0.56}, "band_edges_from_the_vacuum_eV": {"r²SCAN+rVV10": {"highest_filled": -5.17, "lowest_empty": -4.88}, "HSE06-D3(BJ)": {"highest_filled": -5.32, "lowest_empty": -4.75}}, "dipole_e_Å": -0.14, "positions_Å": "Si22 3.58 5.93 23.58; Si23 7.84 5.75 23.52; In38 5.69 5.78 22.17; Si54 5.73 3.76 20.62; Si58 5.79 7.80 20.62"}, {"state": "In in the third atomic layer (under a dimer row)", "formula": "InSi₂₂₃H₃₂", "forms_relaxed_by_dft": 2, "bonded_neighbours_Å": {"In39": "Si59 2.53, Si55 2.59, Si23 2.71, Si24 2.73, Si11 2.97, Si8 3.06"}, "loewdin_charges_e": {"In39": 0.1, "mean of all atoms": 0.04}, "moments_muB": {"cell": 1.0, "Si12": 0.4, "Si8": 0.11}, "gap_eV": {"r²SCAN+rVV10": 0.39, "HSE06-D3(BJ)": 0.69}, "band_edges_from_the_vacuum_eV": {"r²SCAN+rVV10": {"highest_filled": -5.06, "lowest_empty": -4.67}, "HSE06-D3(BJ)": {"highest_filled": -5.15, "lowest_empty": -4.47}}, "dipole_e_Å": -0.24, "positions_Å": "Si8 10.59 3.87 24.12; Si11 8.44 7.56 24.11; Si23 7.52 5.55 23.64; Si24 11.77 5.75 23.70; In39 9.64 5.85 22.00; Si55 9.56 3.78 20.45; Si59 9.68 7.80 20.38"}, {"state": "In in the fourth atomic layer (between the dimer rows)", "formula": "InSi₂₂₃H₃₂", "forms_relaxed_by_dft": 2, "bonded_neighbours_Å": {"In58": "Si75 2.54, Si42 2.55, Si38 2.55, Si74 2.56"}, "loewdin_charges_e": {"In58": -0.05, "mean of all atoms": 0.04}, "moments_muB": {"cell": 1.0, "Si12": 0.43}, "gap_eV": {"r²SCAN+rVV10": 0.24, "HSE06-D3(BJ)": 0.52}, "band_edges_from_the_vacuum_eV": {"r²SCAN+rVV10": {"highest_filled": -5.12, "lowest_empty": -4.88}, "HSE06-D3(BJ)": {"highest_filled": -5.26, "lowest_empty": -4.75}}, "dipole_e_Å": -0.07, "positions_Å": "Si38 5.74 5.61 22.23; Si42 5.74 9.76 22.23; In58 5.82 7.69 20.75; Si74 3.84 7.69 19.13; Si75 7.75 7.69 19.12"}, {"state": "In in the fourth atomic layer (under a dimer row)", "formula": "InSi₂₂₃H₃₂", "forms_relaxed_by_dft": 2, "bonded_neighbours_Å": {"In59": "Si75 2.57, Si76 2.57, Si39 2.79, Si43 2.79"}, "loewdin_charges_e": {"In59": 0.15, "mean of all atoms": 0.04}, "moments_muB": {"cell": 1.0, "Si3": 0.56}, "gap_eV": {"r²SCAN+rVV10": 0.35, "HSE06-D3(BJ)": 0.67}, "band_edges_from_the_vacuum_eV": {"r²SCAN+rVV10": {"highest_filled": -5.06, "lowest_empty": -4.71}, "HSE06-D3(BJ)": {"highest_filled": -5.17, "lowest_empty": -4.51}}, "dipole_e_Å": -0.34, "positions_Å": "Si39 9.62 5.28 22.20; Si43 9.62 10.09 22.20; In59 9.62 7.69 20.77; Si75 7.54 7.69 19.26; Si76 11.70 7.69 19.27"}, {"state": "In in the sixth atomic layer", "formula": "InSi₂₂₃H₃₂", "forms_relaxed_by_dft": 2, "bonded_neighbours_Å": {"In87": "Si103 2.52, Si71 2.52, Si102 2.54, Si75 2.55"}, "loewdin_charges_e": {"In87": -0.04, "mean of all atoms": 0.04}, "moments_muB": {"cell": 1.0, "Si16": 0.22}, "gap_eV": {"r²SCAN+rVV10": 0.16, "HSE06-D3(BJ)": 0.34}, "band_edges_from_the_vacuum_eV": {"r²SCAN+rVV10": {"highest_filled": -5.15, "lowest_empty": -4.98}, "HSE06-D3(BJ)": {"highest_filled": -5.28, "lowest_empty": -4.94}}, "dipole_e_Å": -0.15, "positions_Å": "Si71 7.65 3.70 19.35; Si75 7.56 7.84 19.33; In87 7.68 5.74 17.88; Si102 5.64 5.79 16.37; Si103 9.74 5.77 16.43"}, {"state": "In in the ninth atomic layer", "formula": "InSi₂₂₃H₃₂", "forms_relaxed_by_dft": 3, "bonded_neighbours_Å": {"In139": "Si123 2.51, Si151 2.51, Si155 2.54, Si122 2.55"}, "loewdin_charges_e": {"In139": -0.04, "mean of all atoms": 0.04}, "moments_muB": {"cell": 1.0}, "gap_eV": {"r²SCAN+rVV10": 0.09, "HSE06-D3(BJ)": 0.24}, "band_edges_from_the_vacuum_eV": {"HSE06-D3(BJ)": {"highest_filled": -5.4, "lowest_empty": -5.16}}, "dipole_e_Å": -0.2, "positions_Å": "Si122 5.61 7.72 15.20; Si123 9.75 7.70 15.28; In139 7.74 7.68 13.79; Si151 7.69 5.64 12.32; Si155 7.67 9.75 12.33"}]}, "notes_on_the_results": {"doubts": ["In the deep reference the dopant's carrier is spread out, while with the dopant in some shallower sites it's trapped on one other atom. Those values include that trapping, which a hybrid tends to favour.", "As DFT relaxed the state “In in the fourth atomic layer (under a dimer row)”, Si7–Si39 and Si15–Si43 formed.", "The slab is bonded otherwise in the state “In in the fourth atomic layer (under a dimer row)” than in “In in the ninth atomic layer” (Si7–Si39 and Si15–Si43 formed), so the energy between them includes that rebuilding."]}, "run_times": ["a run of our DFT code that needed more memory, 17 runs (256 atoms): 651 to 3,714 s each on 16 vCPUs (AMD EPYC, Intel Xeon).", "r²SCAN+rVV10 relaxation in our DFT code, with the learned potential PET-MAD choosing the steps, 17 runs (256 atoms): 556 to 3,239 s each on 32 vCPUs (AMD EPYC, Intel Xeon).", "r²SCAN+rVV10 single point in our DFT code, with a search for lower electronic states, 17 runs (256 atoms): 266 to 1,136 s each on 16 vCPUs (AMD EPYC, Intel Xeon).", "rev-vdW-DF2 single point in our DFT code, with a search for lower electronic states, 8 runs (256 atoms): 261 to 1,054 s each on 16 vCPUs (AMD EPYC, Intel Xeon, Intel Xeon 6975P-C).", "RPBE single point in our DFT code, with a search for lower electronic states, 8 runs (256 atoms): 168 to 3,356 s each on 16 vCPUs (AMD EPYC, Intel Xeon, Intel Xeon 6975P-C).", "HSE06-D3(BJ) single point in our DFT code, with a search for lower electronic states, 8 runs (256 atoms): 855 to 2,476 s each on 32 vCPUs (AMD EPYC, AMD EPYC 9755, Intel Xeon)."]}